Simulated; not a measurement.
{"formula": "InSnS2", "space_group": "P-1", "property": "relaxed structure and formation energy", "method": {"name": "r²SCAN+rVV10", "program": "dft"}, "notes": ["DFT took every step of the relaxation. No distortion of lower symmetry was looked for, except any that an order of spins or orbitals brings, so the crystal may be unstable against one.", "The values with spin–orbit coupling rest on a further run, with no atom moved. All the others leave it out.", "The hull is built from a list of measured and predicted phases of these elements, in the same method. Most of those were relaxed by a learned potential and then loosely by DFT, which in a few left the potential's cell as it was.", "A label such as In1 counts that element's sites, in the structure's order.", "The formation energy is relative to fcc In, grey Sn and orthorhombic S₈.", "Our list of phases has no other structure of this formula, so none was compared."], "caution": "Some of these results are doubtful; see the notes after them.", "structure": {"cell": {"a": 7.125, "b": 9.137, "c": 14.756, "alpha": 72.52, "beta": 70.9, "gamma": 65.81}, "sites": [["In", "2i", -0.0049, 0.3183, 0.3744], ["In", "2i", 0.298, 0.549, 0.1181], ["In", "2i", 0.4153, 0.9566, 0.1148], ["In", "2i", 0.4158, 0.2215, 0.3841], ["Sn", "2i", 0.039, 0.1067, 0.6236], ["Sn", "2i", 0.2513, 0.9244, 0.8804], ["Sn", "2i", 0.1117, 0.6355, 0.8761], ["Sn", "2i", 0.462, 0.6776, 0.3862], ["S", "2i", 0.1174, 0.1028, 0.2503], ["S", "2i", 0.0684, 0.4599, 0.7804], ["S", "2i", 0.1334, 0.8621, 0.0949], ["S", "2i", 0.2693, 0.8451, 0.5398], ["S", "2i", 0.2546, 0.4738, 0.5143], ["S", "2i", 0.3491, 0.3744, 0.0042], ["S", "2i", 0.5093, 0.4411, 0.244], ["S", "2i", 0.3584, 0.0449, 0.6856]], "relaxed_in": "r²SCAN+rVV10", "before_relaxation": {"source": "a calculated one from the Alexandria database", "space_group": "P-1", "cell": {"a": 7.648, "b": 8.809, "c": 15.183, "alpha": 77.99, "beta": 82.84, "gamma": 72.84}, "sites": [["In", "2i", 0.0423, 0.2652, 0.3229], ["In", "2i", 0.1761, 0.5409, 0.1184], ["In", "2i", 0.3973, 0.8978, 0.1513], ["In", "2i", 0.3991, 0.2698, 0.3579], ["Sn", "2i", 0.1415, 0.0908, 0.6116], ["Sn", "2i", 0.1941, 0.9638, 0.8801], ["Sn", "2i", 0.2975, 0.5882, 0.8782], ["Sn", "2i", 0.3689, 0.6944, 0.4253], ["S", "2i", 0.0419, 0.0316, 0.2387], ["S", "2i", 0.1113, 0.4752, 0.7865], ["S", "2i", 0.1161, 0.8315, 0.0525], ["S", "2i", 0.2444, 0.7868, 0.5833], ["S", "2i", 0.3172, 0.3995, 0.5001], ["S", "2i", 0.3205, 0.3576, 0.012], ["S", "2i", 0.4154, 0.5196, 0.228], ["S", "2i", 0.4524, 0.0119, 0.6784]]}}, "values": {"formation_energy_eV_per_atom": -0.5, "energy_above_hull_meV_per_atom": 122, "cohesive_energy_eV_per_atom": 3.57, "band_gap_eV": 0.61, "gap_is_direct": false, "least_direct_gap_eV": 0.83, "density_g_per_cm3": 4.87, "volume_Å3_per_atom": 25.39, "magnetic_order": "none", "formation_energy_with_spin_orbit_eV_per_atom": -0.494, "band_gap_with_spin_orbit_eV": 0.6, "least_direct_gap_with_spin_orbit_eV": 0.81, "dimensions_of_bonding": 3, "is_polar": false, "nearest_neighbours_Å": {"In–S": 2.49, "Sn–S": 2.52}, "neighbours": {"In1": "4 S (2 at 2.58, 1 at 2.64 and 1 at 2.78 Å) and 1 In at 2.80 Å [InS₄, all to one side, with angles of 78 to 159°]", "In2": "5 S at 2.49 to 2.79 Å [InS₅ trigonal bipyramid]", "In3": "2 S at 2.61 Å (86° apart), 1 Sn at 3.02 Å and 1 In at 3.17 Å [2 more S at 3.49 to 3.57 Å]", "In4": "4 S (3 at 2.54 to 2.61 and 1 at 3.06 Å) and 1 In at 2.80 Å [InS₄, all to one side, with angles of 75 to 160°]", "Sn1": "3 S (1 at 2.52, 1 at 2.57 and 1 at 2.68 Å) and 1 Sn at 3.32 Å [SnS₃, with angles of 81, 86 and 100°]", "Sn2": "3 S (1 at 2.62, 1 at 2.72 and 1 at 2.93 Å), 1 In at 3.02 Å and 1 Sn at 3.20 Å [SnS₃, with angles of 81, 94 and 168°]", "Sn3": "5 S at 2.59 to 3.20 Å and 1 Sn at 3.20 Å", "Sn4": "5 S at 2.56 to 3.29 Å and 1 Sn at 3.32 Å [1 more S at 3.44 Å]", "S1": "2 Sn at 2.57 and 2.82 Å and 2 In at 2.61 and 2.78 Å", "S2": "2 In at 2.57 and 2.58 Å and 1 Sn at 2.59 Å", "S3": "2 In at 2.57 and 2.61 Å and 2 Sn at 2.62 and 2.93 Å", "S4": "2 In at 2.61 and 2.64 Å and 2 Sn at 2.68 and 2.77 Å", "S5": "2 Sn at 2.56 and 2.75 Å and 2 In at 2.58 and 3.06 Å", "S6": "2 In at 2.50 and 2.79 Å and 2 Sn at 2.86 and 3.20 Å", "S7": "2 In at 2.49 and 2.54 Å and 2 Sn at 2.64 and 3.29 Å", "S8": "3 Sn (1 at 2.52, 1 at 2.72 and 1 at 3.06 Å) and 1 In at 2.60 Å"}, "lowest_mixture_of_other_formulas": [{"formula": "SnS", "space_group": "Pnma", "share_of_atoms": 0.417, "formation_energy_eV_per_atom": -0.522, "structure_is_from": "the Materials Project"}, {"formula": "In4SnS4", "space_group": "Pa-3", "share_of_atoms": 0.375, "formation_energy_eV_per_atom": -0.651, "structure_is_from": "the Materials Project"}, {"formula": "In2S3", "space_group": "I4_1/amd", "share_of_atoms": 0.208, "formation_energy_eV_per_atom": -0.772, "structure_is_from": "the Materials Project"}], "energy_above_that_mixture_meV_per_atom": 122}, "notes_on_the_results": {"notes": ["With a gap as narrow as this crystal's, r²SCAN+rVV10 can put the wrong valley lowest, as it does in Ge.", "The crystal's relaxation moved far from the starting structure.", "Through its 2 to 5 S, each In shares edges with 0 to 1 In and 0 to 3 Sn, and corners with 2 to 4 In (In–S–In 105 to 162°) and 1 to 5 Sn. Through its 3 to 5 S, each Sn shares edges with 0 to 3 In and 0 to 1 Sn, and corners with 1 to 5 In and 2 to 4 Sn (Sn–S–Sn 105 to 156°).", "Started from a learned potential's guess instead, DFT ends with 32 of the 32 atoms over 0.15 Å from the places that are given, by up to 2.23 Å for S, in a cell that is strained by up to 24%. That is 437 meV higher for all 32 atoms together, or 14 meV per atom.", "No moments survive from a start with parallel spins.", "The band gap is indirect, from a point near k = (0.19, 0.35, −0.09) to a point near k = (0.39, 0.11, 0.03). The least direct gap lies at a point near k = (0.29, 0.29, −0.07). Here k is in the reciprocal axes of the conventional cell.", "At its size, the gap in r²SCAN+rVV10 is typically 20 to 40% too narrow, by our tests, and can be under half the real one."], "on_the_method": {"known_error": "On compounds with a large volume per atom in our tests, it missed measured formation enthalpies by 0.06 eV per atom and volumes by 1.7% on average. Its competing phases and elements may have used any of our builds. Put on one zero, their energies agreed within 0.13 meV per atom in nine of ten, but about one magnetic run in fifty ended in another state."}}, "run_times": {"relaxation_and_ground_state": ["The learned potential PET-MAD, first guess at the structure, which DFT may not use (32 atoms): 14 s on 4 vCPUs (Intel Xeon).", "r²SCAN+rVV10 single point, 5 runs (32 atoms): from 12 s (18 k-points) to 25 s (64 k-points) on 16 vCPUs, summing to 86 s.", "r²SCAN+rVV10 relaxation, 4 runs (32 atoms): from 12 s (18 k-points, 2 steps) to 73 s (8 k-points, 24 steps) on 16 vCPUs, summing to 2.5 min.", "r²SCAN+rVV10 single point with band energies, 3 runs (32 atoms, 32 k-points): from 41 s (bands at 45 k-points) to 74 s (bands at 111 k-points) on 16 vCPUs (AMD EPYC), summing to 2.6 min.", "r²SCAN+rVV10+SOC single point with band energies (32 atoms, 18 k-points, bands at 16 k-points): 44 s on 16 vCPUs (AMD EPYC).", "Together these used 1.9 vCPU-hours."]}}